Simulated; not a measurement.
{"formula": "TiV2O4", "space_group": "Fd-3m", "property": "altermagnetism and spin splitting", "method": {"name": "r²SCAN+U (U = 1.4 eV on Ti and 1 eV on V)", "program": "dft", "known_error": "Its classing of a given order agreed with a second analysis for all 137 antiferromagnets in our tests, so it is as sure as the calculated order and structure."}, "notes": ["These values belong to the calculated collinear order, which may well not be the real one, and another order would have others.", "The remaining notes are on the crystal's structure and ground state.", "In our tests on oxides, the gap in r²SCAN with a U missed measured ones by 0.5 eV on average, and was about as often too wide as too narrow.", "r²SCAN+U can choose the wrong magnetic order, or give one to a crystal that really has none."], "caution": "The crystal's structure or ground state is in some doubt; see the notes after the results.", "values": {"is_altermagnet": false, "largest_spin_moment_within_a_sphere_μB": 2.13, "best_other_order_less_best_altermagnet_meV_per_magnetic_atom": -2.7}, "structure": {"origin_choice": 2, "cell": {"a": 8.521}, "sites": [["Ti", "8a", 0.125, 0.125, 0.125], ["V", "16d", 0.5, 0.5, 0.5], ["O", "32e", 0.2502, 0.2502, 0.2502]], "relaxed_in": "r²SCAN+U (U = 1.4 eV on Ti and 1 eV on V)", "starting_structure": "a calculated one from the Open Quantum Materials Database"}, "ground_state": {"method": "r²SCAN+U", "program": "dft", "energy_above_hull_meV_per_atom": 0, "magnetic_order": "antiferromagnetic"}, "notes_on_the_results": {"notes": ["In the calculated order, spins are opposed in 2/3 of the V–V pairs at 3.01 Å. The real crystal's pattern can be another.", "It isn't an altermagnet, since a translation takes one spin's atoms to the other's, which makes the two spins' bands the same at every k-point. Of the orders that were searched, the best altermagnet lies 2.7 meV per V higher. That compares the best order of each sort on the structure and k-points of the search's rougher runs, and so leaves out what each gains by relaxing.", "The remaining notes are on the crystal's structure and ground state.", "In its magnetic order, a distortion strains the crystal by up to 0.4% and shifts atoms by up to 0.03 Å, which is averaged out in the structure that is given."]}}